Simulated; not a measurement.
{"formula": "Ag3Cl4F", "space_group": "Cc", "property": "refractive index and optical absorption", "method": {"name": "r²SCAN+rVV10 by independent particles, moved to HSE06's gap, without excitons, local fields, phonons or spin–orbit coupling", "program": "dft", "known_error": "Our tests don't cover a spectrum that fails its checks."}, "notes": ["The remaining notes are on the crystal's structure and ground state.", "r²SCAN+rVV10 can choose the wrong magnetic order, or give one to a crystal that really has none."], "caution": "Some of these results are doubtful; see the notes after them.", "structure": {"cell": {"a": 12.121, "b": 6.288, "c": 10.022, "beta": 114.62}, "sites": [["Ag", "4a", 0, 0.0048, 0], ["Ag", "4a", 0.1519, 0.5084, 0.7367], ["Ag", "4a", 0.2533, 0.0155, 0.4331], ["Cl", "4a", 0.0489, 0.1742, 0.2787], ["Cl", "4a", 0.1524, 0.2893, 0.987], ["Cl", "4a", 0.2489, 0.205, 0.6869], ["Cl", "4a", 0.453, 0.1358, 0.0785], ["F", "4a", 0.3159, 0.3215, 0.381]], "relaxed_in": "r²SCAN+rVV10", "starting_structure": "a calculated one from the Alexandria database"}, "values": {"refractive_index_at_589_nm": null, "onset_of_direct_absorption_at_1_per_μm_eV": null}, "ground_state": {"method": "r²SCAN+rVV10", "program": "dft", "energy_above_hull_meV_per_atom": 43, "magnetic_order": "antiferromagnetic", "kind_of_order_is_decided_in_this_method": false}, "notes_on_the_results": {"notes": ["The unshifted direct gap is under 0.15 eV. The dipoles grow as one over that gap, and a shift doesn't shrink them, so the absorption near the edge can be far too high. So none of the figures in these notes is given as a value.", "Optical spectrum by independent particles, in the DFT code with r²SCAN+rVV10, without excitons, local fields, phonons or spin–orbit coupling. Every transition is moved up by 0.86 eV, which makes the least direct gap 0.98 eV, as in HSE06. That is also its band gap.", "The transition across r²SCAN+rVV10's least direct gap is weak: its Kane energy 2|p|²/m is 0.07 eV, as a mean over polarisations. No transition at that point up to 3.0 eV higher has a mean Kane energy of 1 eV. But absorption is strong just above that gap, from transitions at other k-points, so this one doesn't describe the edge, which is given no Kane energy.", "Averaged over polarisations, absorption reaches 1 per μm (10⁴ cm⁻¹) at 0.98 eV, which is at the band gap of 0.98 eV, and 10 per μm at 1.07 eV. At 589 nm (2.10 eV) it is 52 per μm.", "The polarisations' onsets lie close together: their spread, from where one reaches 1 per μm to where all do, is 0.06 eV.", "Up to 8 eV, the mean ε₂, smoothed by 0.1 eV, has a peak of 25 at 1.3 eV.", "With the ions held, the mean permittivity is 13.02 in the static limit, for a long-wave index of 3.61 and a birefringence of 0.977. At 589 nm the mean refractive index is 1.34 (1.46 at 49° from a, 1.28 along b and 1.27 at 24° from c), with a birefringence of 0.193. That photon's energy lies above the direct gap, so the index there is the real part of a complex one, and can change fast with the wavelength. The mean index doesn't rise from 656 nm to 486, where it is 1.79 and 0.97, so it has no Abbe number.", "Sunlight (AM1.5G) offers 49.5 mA/cm² above the band gap of 0.98 eV, of which a film 500 nm thick on a mirror, with no reflection at its front, absorbs 49.4. With only the radiative loss of a perfect absorber with that gap, the film's efficiency would be 31.3%.", "The shift exceeds the gap that it corrects, so the strength of the absorption near the edge is uncertain. In a magnet one shift for all transitions is crude, and those within an ion's own shell, which colour many such crystals, are missing.", "The remaining notes are on the crystal's structure and ground state.", "The crystal's relaxation moved far from the starting structure.", "Started from a learned potential's guess instead, DFT relaxes the crystal into another form, with space group Cc and 20.99 Å³ per atom, which is 14 meV per atom lower.", "Another structure of this formula, one from Alexandria in space group Cc too but with its atoms arranged differently, lies 14 meV per atom below the crystal.", "In r²SCAN+rVV10, a gap as narrow as this crystal's is often half the real one, or less."]}, "run_times": {"this_property": ["HSE06 single point with band energies, 2 runs (32 atoms, 12 k-points, spin-polarised): 3.6 min (bands at 10 k-points) and 4.7 min (bands at 5 k-points) on 32 vCPUs (Intel Xeon).", "PBEsol+U single point (32 atoms, 9 k-points, spin-polarised): 34 s on 4 vCPUs (Intel Xeon).", "HSE06 single point (32 atoms, 12 k-points, spin-polarised): 2.3 min on 32 vCPUs (Intel Xeon).", "r²SCAN+rVV10 single point with independent-particle optics (32 atoms, 120 k-points, 30-point k-mesh for the optics, 314 bands, k·p interpolation between the k-points, spin-polarised): 5.5 min on 16 vCPUs (Intel Xeon).", "r²SCAN+rVV10 single point with independent-particle optics (32 atoms, 120 k-points, 1 k-point for the optics, 39 empty bands, spin-polarised): 7.3 min on 16 vCPUs (Intel Xeon).", "Together these used 9.1 vCPU-hours."]}}